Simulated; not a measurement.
{"formula": "Pd2ZrAl", "space_group": "P4/mmm", "property": "relaxed structure and formation energy", "method": {"name": "r²SCAN", "program": "dft", "known_error": "On alloys and other crystals with few anions or none in our tests, it missed measured formation enthalpies by 0.05 eV per atom and volumes by 1.5% on average. Its competing phases and elements may have used any of our builds. Put on one zero, their energies agreed within 0.13 meV per atom in nine of ten, but about one magnetic run in fifty ended in another state."}, "notes": ["A learned potential took the relaxation's first steps, and DFT finished it. No distortion of lower symmetry was looked for, except any that an order of spins or orbitals brings, so the crystal may be unstable against one.", "The hull is built from a list of measured and predicted phases of these elements, in the same method. Most of those were relaxed by a learned potential and then loosely by DFT, which in a few left the potential's cell as it was.", "In our tests the cohesive energies of 22 transition metals missed by 0.4 eV per atom on average, and a compound carries its elements' errors in proportion.", "The states at the Fermi level are averaged over about 0.1 eV."], "caution": "Some of these results are doubtful; see the notes after them.", "structure": {"cell": {"a": 3, "c": 7.155}, "sites": [["Pd", "2g", 0, 0, 0.2879], ["Zr", "1c", 0.5, 0.5, 0], ["Al", "1d", 0.5, 0.5, 0.5]], "relaxed_in": "r²SCAN", "before_relaxation": {"source": "a calculated one from the Open Quantum Materials Database", "space_group": "P4/mmm", "cell": {"a": 3, "c": 7.24}, "sites": [["Pd", "2g", 0, 0, 0.2877], ["Zr", "1c", 0.5, 0.5, 0], ["Al", "1d", 0.5, 0.5, 0.5]]}}, "values": {"formation_energy_eV_per_atom": -0.789, "energy_above_hull_meV_per_atom": 66, "cohesive_energy_eV_per_atom": 5.16, "band_gap_eV": 0.0, "states_at_fermi_level_per_eV_per_atom": 0.48, "unenhanced_sommerfeld_coefficient_mJ_per_K2_per_mol_of_atoms": 1.14, "density_g_per_cm3": 8.54, "volume_Å3_per_atom": 16.1, "magnetic_order": "ferromagnetic", "kind_of_order_is_decided_in_this_method": false, "net_moment_μB_per_formula_unit": 0.46, "dimensions_of_bonding": 3, "is_polar": false, "nearest_neighbours_Å": {"Pd–Al": 2.61, "Pd–Zr": 2.96}, "neighbours": {"Pd": "4 Al at 2.61 Å, 4 Zr at 2.96 Å and 5 Pd (4 at 3.00 and 1 at 3.03 Å)", "Zr": "8 Pd at 2.96 Å and 4 Zr at 3.00 Å [cuboctahedron]", "Al": "8 Pd at 2.61 Å and 4 Al at 3.00 Å [distorted cuboctahedron]"}, "shortest_distances_of_other_pairs_Å": {"Zr–Al": 3.58}, "lowest_mixture_of_other_formulas": [{"formula": "Zr6Pd16Al7", "space_group": "Fm-3m", "share_of_atoms": 0.695, "formation_energy_eV_per_atom": -0.877, "structure_is_by_analogy": true}, {"formula": "ZrPdAl", "space_group": "P-62c", "share_of_atoms": 0.247, "formation_energy_eV_per_atom": -0.801, "structure_is_by_analogy": true}, {"formula": "Zr7Pd10", "space_group": "Cmce", "share_of_atoms": 0.058, "formation_energy_eV_per_atom": -0.75, "structure_is_by_analogy": true}], "energy_above_that_mixture_meV_per_atom": 62}, "measured": ["Measured on Pd2ZrAl (Heusler, Fm-3m): band gap 0 eV (a metal, no gap)."], "notes_on_the_results": {"notes": ["Another state ties with parallel spins, which are shown by convention.", "The formation energy is relative to fcc Pd (ferromagnetic in r²SCAN, unlike the real metal; the moments lower that metal by about 10 meV per Pd atom), ω-Zr (lower in r²SCAN than its usual form) and fcc Al.", "The crystal lies 66 meV per atom above another structure of this formula, one from OQMD in space group P6_3/mmc. That structure has a formation energy of −0.855 eV per atom and 17.0 Å³ per atom, and is listed with 8 atoms in its primitive cell. On its own mesh of k-points, that structure's gap is zero in r²SCAN.", "Another structure of this formula, one from the Materials Project in space group Fm-3m, lies 39 meV per atom below the crystal.", "The magnetic order is undecided, since the lowest states are too close to rank with confidence. DFT often gives a metal weak moments that the real one lacks, so this one's may not be real."]}, "run_times": {"relaxation_and_ground_state": ["The learned potential PET-MAD, first guess at the structure, which DFT may not use (4 atoms): 12 s on 4 vCPUs (AMD EPYC).", "r²SCAN single point, 20 runs: from 5 s (4 atoms, 486 k-points, light settings) to 65 s (8 atoms, 288 k-points, spin-polarised, light settings) on 4 vCPUs (Intel Xeon), summing to 6.7 min.", "r²SCAN single point, 3 runs (8 atoms, 1,734 k-points, spin-polarised): 19 to 39 s each on 16 vCPUs (Intel Xeon), summing to 81 s.", "r²SCAN relaxation (4 atoms, 576 k-points, 6 steps): 14 s on 4 vCPUs (Intel Xeon).", "r²SCAN relaxation, 10 runs: from 10 s (4 atoms, 3,468 k-points, spin-polarised, 2 steps) to 49 s (8 atoms, 1,734 k-points, spin-polarised, 6 steps) on 16 vCPUs (Intel Xeon), summing to 3.7 min.", "r²SCAN single point with band energies (4 atoms, 3,468 k-points, bands at 288 k-points, spin-polarised): 17 s on 16 vCPUs (Intel Xeon).", "Together these used 1.9 vCPU-hours."]}}